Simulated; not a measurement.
{"formula": "FeOCl", "space_group": "Pmmn", "property": "how the gap and the moments change with volume and pressure", "method": {"name": "a calculation under pressure, starting from the crystal as relaxed in RPBE", "program": "our DFT code", "run_in": "RPBE", "as_run": ["Our DFT code calculated the response to pressure, in RPBE."], "in_general": "The crystal is held at 2% less and more volume, or 1% if its gap is narrow, with its shape and atoms relaxed, in the ground state's own method and magnetic order. The gap is that method's own, and not a hybrid's. No slope counts where the two sides differ widely, as when another band edge or spin state takes over. Our DFT code or VASP gives each cell's forces, stress, moments and levels. Our DFT code relaxes the atoms, and our own scripts do so for VASP, whose stress they correct for its cutoff. They also choose the cells and take differences."}, "notes": ["Our DFT code calculated the response to pressure, in RPBE.", "These calculations were built for searches that have targets. A number that is said to meet or count for no target, or not to be judged, is one that we don't rely on."], "caution": "Some of these results are doubtful; see the notes after them.", "values": {"gap's_slope_with_the_logarithm_of_the_volume_in_eV": 0.05, "gap's_slope_with_pressure_in_meV_per_GPa": null, "least_direct_gap's_slope_with_the_logarithm_of_the_volume_in_eV": 0.04, "growth_of_the_moments_for_1%_more_volume_in_%": 0.01, "bulk_modulus_under_hydrostatic_pressure_in_GPa": null}, "structure": {"origin_choice": 2, "cell": {"a": 3.414, "b": 3.751, "c": 9.526}, "sites": [["Fe", "2a", 0.25, 0.25, 0.0997], ["O", "2b", 0.25, 0.75, 0.0418], ["Cl", "2b", 0.25, 0.75, 0.723]], "relaxed_in": "RPBE", "starting_structure": "a measured one from the Crystallography Open Database"}, "notes_on_the_results": {"notes": ["Under pressure: with 2% less and more volume (steps of 0.02 in ln V), and the shape and atoms relaxed, in the same magnetic order, the pressure changes by +0.06 and −0.04 GPa, which is a bulk modulus of 2.6 GPa. Each 1% of volume changes a by 0.01%, b by 0.01% and c by 0.98%. Since layers, chains and molecules are too easily squeezed without dispersion forces, that modulus can't be trusted, and nor can a slope per GPa, so neither counts for a target.", "The RPBE gap changes by −1 meV when squeezed and by +1 meV when stretched, so dE/d ln V is 0.05 eV and dE/dP is −19.2 meV per GPa.", "The least direct gap changes by −1 meV when squeezed and by +1 meV when stretched, so its dE/d ln V is 0.04 eV and its dE/dP is −15.3 meV per GPa.", "The integral of the spin density's size, which is 1.35 μB per atom, changes by −0.02% when squeezed and by +0.01% when stretched, so d ln m/d ln V is 0.01."], "on_the_method": {"caveats": ["Its layers, chains or molecules are all but unbound in this functional, so its volume probably depends on where the relaxation stopped."]}}, "run_times": {"this_calculation": ["Our DFT code, RPBE relaxation in a fixed cell, 7 runs (12 atoms, 180 k-points, spin-polarised): from 10 s (1 step) to 44 s (6 steps) on 16 vCPUs, summing to 2.7 min.", "Our DFT code, RPBE single point with band energies, 3 runs (12 atoms, 180 k-points, spin-polarised): from 13 s (bands at 50 k-points) to 21 s (bands at 84 k-points) on 16 vCPUs, summing to 51 s.", "Together these used 57 vCPU-minutes."]}}